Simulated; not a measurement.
{"subject": "A step of wet etching: the Si–N bond of Si(NHSiH₃)(OSiH₃)(OH)–NHSiH₃, attacked in water by OH⁻, with 3 further water molecules", "context": "The cluster is a free molecule that stands for one site of silicon oxynitride, with no lattice to hold it. The etchant is met in TMAH, KOH and ammonia baths. Clusters and etchants are crossed systematically, so this needn't be a workable etch, and one step's rate isn't a film's etch rate.", "cluster_smiles": "O[Si:1](N[SiH3])(O[SiH3])[NH:2][SiH3]", "etchant_smiles": "[OH-:3]", "numbered_atoms": "1 is the centre, 2 leaves it, and 3 or an atom like it attacks. Protons on N, O, S and halogens are free to move, so the names are of the starting forms.", "total_charge": -1, "method": {"search": "A learned potential (OrbMol-v2), with a correction for the solvent that we fitted to DFT, searched at random for the complexes, intermediates and saddles, with protons passing directly or by way of the other molecules. It kept only paths on which the named etchant breaks the named bond, though a water may bind the centre too, and which leave the cluster's other bonds whole. So an attack by another of the molecules, on another bond or on a capping group may be faster. Most of that search ran on a quicker network that we taught to copy the potential, which then refined the lowest. All structures are closed shells, so no path by way of radicals, or of the solid's own electrons and holes, was searched.", "structures_and_vibrations": "B3LYP-D4 in PySCF, in a C-PCM continuum of water with SMD's radii (but at least 2 Å for metals), then converged the lowest candidates, followed each saddle downhill to both its ends by relaxations in short steps, and gave the vibrations, by differences of its forces. Its basis is def2-SVP on H to F, and def2-TZVP on heavier atoms without the main groups' f functions, with diffuse functions on N, chalcogens and halogens. Every structure, vibration and energy here is from DFT or beyond. ", "energies": "Final energies are single points by PySCF, in the def2-TZVPD basis with density fitting, in SMD's continuum of water at 25 °C, with SMD18's radii for Br and I and at least 2 Å for each metal. Elements past Kr have def2's scalar-relativistic core potentials, and there is no other relativity, no spin–orbit coupling and no counterpoise correction. The second continuum is C-PCM, with 1.2 times the van der Waals radii (1.32 Å for H, and at least 2.4 Å for metals) and no surface tensions. The values in a vacuum are on the same structures. There most ions with two or more negative charges don't bind their last electrons, which only the basis holds in. CCSD(T) is a composite estimate of its basis limit in a vacuum, with ωB97M-V's solvation energy added: Hartree–Fock in quadruple zeta, MP2's correlation extrapolated from triple and quadruple zeta (both by PySCF), and Psi4's DLPNO-CCSD(T) less its local MP2 in triple zeta, with its normal cut-offs, but for a tight one on pairs and looser ones on triples. The bases are jun-cc-pV(n+d)Z for H, B to F and Al to Cl, cc-pwCVnZ for the d block, and aug-cc-pwCVnZ less its highest diffuse shell for the heavier p block, with core potentials from Cu on. The d block's outer cores and the heavier p block's d shells are correlated, and other cores are frozen. On 14 small reactions of ours, the local approximation was 0.014 eV (0.6% of their mean size) from canonical CCSD(T) on average, and at most 0.04 eV (3%), and bound every complex a little too weakly.", "charges_and_bond_orders": "Charges, Wiberg's bond orders (both in intrinsic atomic orbitals) and frontier levels are ωB97M-V's in SMD. Atoms are numbered by their lines in that point's own structure, and angles are in degrees.", "free_energies": "A free energy adds to each method's energy the zero-point and thermal terms of a rigid rotor and harmonic oscillator, with Grimme's free-rotor entropy for soft modes, at 1 mol/L. Each state is the lowest arrangement that was found for it, with no symmetry number or entropy of conformers, so values are for one bond. Changes of conformer and of hydrogen bonds, the moves of protons away from an intermediate's centre or within the reactants' and products' complexes, and a metal's uptake of water are all taken to be fast.", "barriers_and_rates": "The barrier is the largest rise in free energy along the path, from the separate reactants, their complex, or any intermediate that is reached before that rise's top. B3LYP-D4, with estimated thermal terms, judges which minima off the path are so reached. But where such a minimum seemed deep enough to raise the barrier, and its way in lay within about 30 kJ/mol of that top, ωB97M-V at 25 °C settles it for all methods. Every method's barrier is along the path that is lowest by ωB97M-V, which needn't be its own lowest. Rates are Eyring's, with no tunnelling or recrossing. The continuum is that of pure water at 25 °C at every temperature, which is a rough stand-in for a hot or concentrated bath, and its own entropy is counted in the energy. Bringing molecules together costs a gas's entropy here, so a barrier from the separate reactants probably grows too fast with temperature, by roughly 15 kJ/mol in 100 K, and these rates give no reliable activation energy."}, "known_errors": "These calculations missed their check against measurements, in every method. On 31 measured rates of molecules in water, ωB97M-V's barriers are 13 kJ/mol (17%) off on average, which is over a hundredfold in rate. It orders 49 of 53 clearly different pairs of molecules' rates rightly, but its differences are about as far off as the measured ones are large. Against 19 etch rates of Si, Ge and their compounds, each taken as one site's barrier, it's 27 kJ/mol (30%) off, and orders only 16 of 21 clear pairs rightly, so it doesn't predict selectivities. Its 22 activation energies are 30 kJ/mol (51%) too low on average. No molecule tested an oxidation, fluoride's attack on Si, or any bond of Si or Ge but Si–O, and nothing tested HfO₂, ZrO₂, a low-k film or any III–V compound but AlN. For Si–N bonds, ωB97M-V's barriers are 38 kJ/mol (40%) too low on average against six etch rates of silicon nitride, and they wrongly make it faster than silica in dilute HF. Water's own path also runs in such a bath, so a barrier above water's doesn't mean that this etchant slows the step. In our own tests, three new searches in place of the one, with an earlier and less thorough way of following them up, moved 102 barriers by 4 kJ/mol (6%) on average, 13 of them by over 10, and by at most 26. Converging and vibrating the structures again in a triple-zeta basis on every atom moved 21 smaller cases' barriers by 1.2 kJ/mol (1.4%) on average, and by at most 4. The forces leave out the grid's response. Adding it, on a finer grid, moved 34 structures' free energies by 0.3 kJ/mol on average (0.4% of a typical barrier), and by at most 3.", "separate_reactants": {"about": "The zero of every level is the cluster alone at 1 mol/L, and the etchant together with its waters at 1 mol/L, each in the continuum.", "cluster": {"centre": "Si2", "centre's_charge": 1.85, "centre's_neighbours": [{"atoms": "Si2–N5", "group": "NH(Si), which leaves", "length_ang": 1.708, "bond_order": 0.77, "charge": -1.2, "hydrogen_bonds_accepted": 0}, {"atoms": "Si2–O1", "group": "OH", "length_ang": 1.646, "bond_order": 0.75, "charge": -0.9, "hydrogen_bonds_accepted": 0, "angle_from_the_leaving_atom": 115}, {"atoms": "Si2–N3", "group": "NH(Si)", "length_ang": 1.704, "bond_order": 0.78, "charge": -1.2, "hydrogen_bonds_accepted": 0, "angle_from_the_leaving_atom": 110}, {"atoms": "Si2–O7", "group": "O(Si)", "length_ang": 1.642, "bond_order": 0.69, "charge": -1.02, "hydrogen_bonds_accepted": 0, "angle_from_the_leaving_atom": 104}], "highest_filled_eV": -9.837, "lowest_empty_eV": 0.784}, "etchant_with_its_waters": {"molecules": "OH⁻ + 3 H₂O", "highest_filled_eV": -9.85}}, "mechanism": "associative: the centre takes a new group, and the bond breaks afterwards", "lowest_path_found": [{"point": "the reactants' complex", "molecules": "Si₄H₁₁N₂O₂⁻ + 4 H₂O", "free_energy_at_25_C_kJ_per_mol": {"ωB97M-V": -0.5, "PBE0-D3(BJ)": -1.2, "r²SCAN-D4": -4.3, "LC-ωPBE-D3(BJ)": 3.9, "ωB97M-V in C-PCM": -1.7}, "energy_without_thermal_terms_by_ωB97M-V_kJ_per_mol": -79.0, "centre": "Si2", "centre's_charge": 1.78, "centre's_neighbours": [{"atoms": "Si2–N7", "group": "NH(Si), which leaves", "length_ang": 1.73, "bond_order": 0.73, "charge": -1.2, "hydrogen_bonds_accepted": 0}, {"atoms": "Si2–O1", "group": "O", "length_ang": 1.587, "bond_order": 0.99, "charge": -1.07, "hydrogen_bonds_accepted": 2, "angle_from_the_leaving_atom": 113}, {"atoms": "Si2–N3", "group": "NH(Si)", "length_ang": 1.727, "bond_order": 0.73, "charge": -1.2, "hydrogen_bonds_accepted": 0, "angle_from_the_leaving_atom": 107}, {"atoms": "Si2–O5", "group": "O(Si)", "length_ang": 1.686, "bond_order": 0.61, "charge": -1.01, "hydrogen_bonds_accepted": 1, "angle_from_the_leaving_atom": 107}]}, {"point": "saddle 1", "what": "Between the two ends of its descents, Si2–O9 forms.", "unstable_mode_per_cm": "135i", "that_mode_mostly_changes": ["Si2–O9"], "free_energy_at_25_C_kJ_per_mol": {"ωB97M-V": 39.2, "PBE0-D3(BJ)": 44.5, "r²SCAN-D4": 35.3, "LC-ωPBE-D3(BJ)": 47.0, "ωB97M-V in C-PCM": 35.3}, "energy_without_thermal_terms_by_ωB97M-V_kJ_per_mol": -31.7, "centre": "Si2", "centre's_charge": 1.82, "centre's_neighbours": [{"atoms": "Si2–N7", "group": "NH(Si), which leaves", "length_ang": 1.715, "bond_order": 0.76, "charge": -1.19, "hydrogen_bonds_accepted": 0}, {"atoms": "Si2–O1", "group": "OH", "length_ang": 1.658, "bond_order": 0.72, "charge": -0.92, "hydrogen_bonds_accepted": 0, "angle_from_the_leaving_atom": 115}, {"atoms": "Si2–N3", "group": "NH(Si)", "length_ang": 1.717, "bond_order": 0.76, "charge": -1.19, "hydrogen_bonds_accepted": 0, "angle_from_the_leaving_atom": 118}, {"atoms": "Si2–O5", "group": "O(Si)", "length_ang": 1.663, "bond_order": 0.65, "charge": -1.01, "hydrogen_bonds_accepted": 0, "angle_from_the_leaving_atom": 101}, {"atoms": "Si2–O9", "group": "OH", "length_ang": 2.629, "bond_order": 0.12, "charge": -0.93, "hydrogen_bonds_accepted": 2, "angle_from_the_leaving_atom": 80}]}, {"point": "intermediate 1", "what": "an adduct", "molecules": "Si₄H₁₃N₂O₃⁻ + 3 H₂O", "free_energy_at_25_C_kJ_per_mol": {"ωB97M-V": 0.5, "PBE0-D3(BJ)": 9.7, "r²SCAN-D4": 2.7, "LC-ωPBE-D3(BJ)": 6.6, "ωB97M-V in C-PCM": 0.5}, "energy_without_thermal_terms_by_ωB97M-V_kJ_per_mol": -86.3, "centre": "Si2", "centre's_charge": 1.76, "centre's_neighbours": [{"atoms": "Si2–N7", "group": "NH(Si), which leaves", "length_ang": 1.767, "bond_order": 0.68, "charge": -1.16, "hydrogen_bonds_accepted": 1}, {"atoms": "Si2–O1", "group": "OH", "length_ang": 1.701, "bond_order": 0.67, "charge": -0.91, "hydrogen_bonds_accepted": 0, "angle_from_the_leaving_atom": 118}, {"atoms": "Si2–N3", "group": "NH(Si)", "length_ang": 1.746, "bond_order": 0.74, "charge": -1.17, "hydrogen_bonds_accepted": 0, "angle_from_the_leaving_atom": 123}, {"atoms": "Si2–O5", "group": "O(Si)", "length_ang": 1.783, "bond_order": 0.49, "charge": -1.02, "hydrogen_bonds_accepted": 0, "angle_from_the_leaving_atom": 89}, {"atoms": "Si2–O10", "group": "OH", "length_ang": 1.818, "bond_order": 0.51, "charge": -0.86, "hydrogen_bonds_accepted": 2, "angle_from_the_leaving_atom": 89}]}, {"point": "saddle 2", "what": "Between the two ends of its descents, H21 moves from O11 to N7.", "unstable_mode_per_cm": "1043i", "that_mode_mostly_changes": ["O11–H21", "N7–H21"], "free_energy_at_25_C_kJ_per_mol": {"ωB97M-V": 37.6, "PBE0-D3(BJ)": 40.4, "r²SCAN-D4": 27.2, "LC-ωPBE-D3(BJ)": 42.9, "ωB97M-V in C-PCM": 34.4}, "energy_without_thermal_terms_by_ωB97M-V_kJ_per_mol": -39.8, "centre": "Si2", "centre's_charge": 1.77, "centre's_neighbours": [{"atoms": "Si2–N7", "group": "NH₂(Si), which leaves", "length_ang": 1.946, "bond_order": 0.48, "charge": -1.05, "hydrogen_bonds_accepted": 0}, {"atoms": "Si2–O1", "group": "OH", "length_ang": 1.688, "bond_order": 0.69, "charge": -0.91, "hydrogen_bonds_accepted": 0, "angle_from_the_leaving_atom": 91}, {"atoms": "Si2–N3", "group": "NH(Si)", "length_ang": 1.742, "bond_order": 0.75, "charge": -1.18, "hydrogen_bonds_accepted": 0, "angle_from_the_leaving_atom": 92}, {"atoms": "Si2–O5", "group": "O(Si)", "length_ang": 1.769, "bond_order": 0.53, "charge": -1.03, "hydrogen_bonds_accepted": 0, "angle_from_the_leaving_atom": 177}, {"atoms": "Si2–O9", "group": "OH", "length_ang": 1.704, "bond_order": 0.64, "charge": -0.88, "hydrogen_bonds_accepted": 1, "angle_from_the_leaving_atom": 86}], "other_changing_bonds": [{"atoms": "N7–H21", "length_ang": 1.277, "bond_order": 0.45}, {"atoms": "O11–H21", "length_ang": 1.241, "bond_order": 0.41}]}, {"point": "intermediate 2", "what": "an adduct", "molecules": "Si₄H₁₄N₂O₃ + OH⁻ + 2 H₂O", "free_energy_at_25_C_kJ_per_mol": {"ωB97M-V": 28.9, "PBE0-D3(BJ)": 36.2, "r²SCAN-D4": 24.4, "LC-ωPBE-D3(BJ)": 36.3, "ωB97M-V in C-PCM": 28.7}, "energy_without_thermal_terms_by_ωB97M-V_kJ_per_mol": -56.5, "centre": "Si2", "centre's_charge": 1.79, "centre's_neighbours": [{"atoms": "Si2–N7", "group": "NH₂(Si), which leaves", "length_ang": 2.122, "bond_order": 0.34, "charge": -0.94, "hydrogen_bonds_accepted": 0}, {"atoms": "Si2–O1", "group": "OH", "length_ang": 1.655, "bond_order": 0.75, "charge": -0.95, "hydrogen_bonds_accepted": 0, "angle_from_the_leaving_atom": 88}, {"atoms": "Si2–N3", "group": "NH(Si)", "length_ang": 1.732, "bond_order": 0.76, "charge": -1.18, "hydrogen_bonds_accepted": 0, "angle_from_the_leaving_atom": 87}, {"atoms": "Si2–O5", "group": "O(Si)", "length_ang": 1.733, "bond_order": 0.56, "charge": -1.02, "hydrogen_bonds_accepted": 0, "angle_from_the_leaving_atom": 176}, {"atoms": "Si2–O9", "group": "OH", "length_ang": 1.692, "bond_order": 0.66, "charge": -0.88, "hydrogen_bonds_accepted": 1, "angle_from_the_leaving_atom": 83}]}, {"point": "saddle 3", "what": "Between the two ends of its descents, Si2–N7 breaks.", "unstable_mode_per_cm": "113i", "that_mode_mostly_changes": ["Si2–N7"], "free_energy_at_25_C_kJ_per_mol": {"ωB97M-V": 28.6, "PBE0-D3(BJ)": 36.9, "r²SCAN-D4": 24.0, "LC-ωPBE-D3(BJ)": 38.6, "ωB97M-V in C-PCM": 27.9}, "energy_without_thermal_terms_by_ωB97M-V_kJ_per_mol": -52.0, "note": "By ωB97M-V, with the thermal terms, it lies under a neighbouring minimum, and so is no barrier from that side.", "centre": "Si2", "centre's_charge": 1.82, "centre's_neighbours": [{"atoms": "Si2–N7", "group": "NH₂(Si), which leaves", "length_ang": 2.433, "bond_order": 0.2, "charge": -0.97, "hydrogen_bonds_accepted": 0}, {"atoms": "Si2–O1", "group": "OH", "length_ang": 1.634, "bond_order": 0.79, "charge": -0.95, "hydrogen_bonds_accepted": 0, "angle_from_the_leaving_atom": 83}, {"atoms": "Si2–N3", "group": "NH(Si)", "length_ang": 1.721, "bond_order": 0.77, "charge": -1.18, "hydrogen_bonds_accepted": 0, "angle_from_the_leaving_atom": 83}, {"atoms": "Si2–O5", "group": "O(Si)", "length_ang": 1.697, "bond_order": 0.61, "charge": -1.02, "hydrogen_bonds_accepted": 0, "angle_from_the_leaving_atom": 176}, {"atoms": "Si2–O9", "group": "OH", "length_ang": 1.677, "bond_order": 0.68, "charge": -0.88, "hydrogen_bonds_accepted": 1, "angle_from_the_leaving_atom": 79}]}, {"point": "the products' complex", "molecules": "Si₃H₈NO₃⁻ + SiH₅N + 3 H₂O", "free_energy_at_25_C_kJ_per_mol": {"ωB97M-V": -40.2, "PBE0-D3(BJ)": -39.1, "r²SCAN-D4": -46.1, "LC-ωPBE-D3(BJ)": -33.2, "ωB97M-V in C-PCM": -38.4}, "energy_without_thermal_terms_by_ωB97M-V_kJ_per_mol": -108.2, "centre": "Si2", "centre's_charge": 1.83, "centre's_neighbours": [{"atoms": "Si2–N7", "group": "NH₂(Si), which leaves", "length_ang": 3.672, "bond_order": 0, "charge": -1.01, "hydrogen_bonds_accepted": 1}, {"atoms": "Si2–O1", "group": "OH", "length_ang": 1.652, "bond_order": 0.74, "charge": -0.94, "hydrogen_bonds_accepted": 0}, {"atoms": "Si2–N3", "group": "NH(Si)", "length_ang": 1.727, "bond_order": 0.72, "charge": -1.21, "hydrogen_bonds_accepted": 0}, {"atoms": "Si2–O5", "group": "O(Si)", "length_ang": 1.659, "bond_order": 0.67, "charge": -1.02, "hydrogen_bonds_accepted": 0}, {"atoms": "Si2–O10", "group": "O", "length_ang": 1.596, "bond_order": 0.9, "charge": -1.04, "hydrogen_bonds_accepted": 3}]}], "barrier": {"at_25_C_kJ_per_mol": {"ωB97M-V": 39.8, "PBE0-D3(BJ)": 45.7, "r²SCAN-D4": 39.6, "LC-ωPBE-D3(BJ)": 47.0, "ωB97M-V in C-PCM": 37.0}, "range_over_the_methods_kJ_per_mol": 10.0, "that_range_as_percent_of_ωB97M-V's_barrier": 25, "by_ωB97M-V_it_runs": "from the reactants' complex to saddle 1", "its_parts_by_ωB97M-V_kJ_per_mol": {"energy_in_a_vacuum": 14.3, "the_continuum": 33.0, "zero_point_energy": -7.5, "thermal_enthalpy": -0.7, "minus_T_times_entropy": 0.7}, "the_same_rise_by_the_structures'_B3LYP-D4_kJ_per_mol": 53.0}, "rates": [{"celsius": 25, "barrier_by_ωB97M-V_kJ_per_mol": 39.8, "log10_of_the_rate_per_second_with_1_mol_per_L_of_etchant": {"ωB97M-V": 5.8, "PBE0-D3(BJ)": 4.8, "r²SCAN-D4": 5.9, "LC-ωPBE-D3(BJ)": 4.6, "ωB97M-V in C-PCM": 6.3}, "log10_of_the_dilute_rate_constant_from_the_separate_reactants_by_ωB97M-V_L_per_mol_s": 5.9}, {"celsius": 80, "barrier_by_ωB97M-V_kJ_per_mol": 50.6, "log10_of_the_rate_per_second_with_1_mol_per_L_of_etchant": {"ωB97M-V": 5.4, "PBE0-D3(BJ)": 4.6, "r²SCAN-D4": 6.0, "LC-ωPBE-D3(BJ)": 4.2, "ωB97M-V in C-PCM": 6.0}}], "net_reaction": {"about": "That bond's reaction with the neutral reagent, between separate molecules in the continuum with no explicit water, each at 1 mol/L but for water, which is pure. Against eight measured equilibria, ωB97M-V's net reactions are 28 kJ/mol (109%) too favourable for the four in which HF replaces a borate's OH, and 6 (47%) off on average for the rest.", "smiles": "O + O[Si](N[SiH3])(N[SiH3])O[SiH3] >> N[SiH3] + O[Si](O)(N[SiH3])O[SiH3]", "free_energy_at_25_C_kJ_per_mol": {"ωB97M-V": -36.0, "PBE0-D3(BJ)": -32.2, "r²SCAN-D4": -39.4, "LC-ωPBE-D3(BJ)": -29.6, "CCSD(T)": -36.0, "ωB97M-V in C-PCM": -40.9}, "energy_without_thermal_terms_by_ωB97M-V_kJ_per_mol": -17.5}, "other_saddles_or_held_points": {"about": "These are the structures' own B3LYP-D4 energies, with no thermal terms, above the reactants' complex. None is on the paths above.", "list": [{"between": ["the products' complex", "intermediate 1"], "is_a_saddle": true, "energy_kJ_per_mol": 66.7, "changing_bonds_ang": ["Si–N 1.96", "N–H 1.22", "O–H 1.30"]}, {"between": ["intermediate 1", "a side reaction's product"], "is_a_saddle": true, "energy_kJ_per_mol": 69.4, "changing_bonds_ang": ["Si–N 1.96", "N–H 1.25", "O–H 1.27"]}, {"between": ["intermediate 1", "an adduct"], "is_a_saddle": true, "energy_kJ_per_mol": 69.5, "changing_bonds_ang": ["N–H 1.25", "O–H 1.27"]}]}, "starts_in_the_search": 9511, "series": ["Si(OH)–NHSiH₃, with NHSiH₃ or OSiH₃ on the centre, in which what changes is the number of OSiH₃ groups on the centre", "Si(NHSiH₃)(OSiH₃)(OH)–NHSiH₃ with each etchant"], "structures_ang": {"the separate cluster": ["O -0.468 2.653 0.608", "Si -0.145 1.068 0.306", "N -0.271 0.276 1.810", "Si 0.622 -1.123 2.308", "N 1.383 0.756 -0.390", "Si 1.707 -0.051 -1.890", "O -1.207 0.523 -0.821", "Si -2.342 -0.632 -1.118", "H -0.572 3.248 -0.150", "H -0.959 0.631 2.475", "H 2.027 -0.804 2.679", "H -0.058 -1.699 3.493", "H 0.669 -2.133 1.222", "H 2.202 1.099 0.114", "H 1.002 -1.356 -1.957", "H 1.283 0.743 -3.073", "H 3.171 -0.278 -1.972", "H -2.071 -1.840 -0.302", "H -2.285 -0.975 -2.557", "H -3.688 -0.106 -0.785"], "the reactants' complex": ["O -0.597 -0.577 1.706", "Si 0.021 0.524 0.743", "N -0.995 1.855 0.319", "Si -1.418 2.386 -1.267", "O 0.337 -0.126 -0.779", "Si 1.734 -0.417 -1.605", "N 1.504 1.180 1.345", "Si 2.062 2.799 1.139", "O -1.829 -1.797 -1.554", "O 0.646 -2.895 1.695", "O -2.891 -1.615 0.994", "O -0.027 -3.865 -0.834", "H -1.116 -1.141 -1.414", "H -1.439 2.357 1.087", "H -2.147 3.674 -1.137", "H -0.219 2.602 -2.116", "H -2.299 1.434 -1.995", "H 1.363 -1.098 -2.867", "H 2.438 0.849 -1.920", "H 2.642 -1.291 -0.822", "H 2.063 0.585 1.956", "H 3.483 2.862 1.571", "H 1.973 3.227 -0.280", "H 1.302 3.798 1.940", "H -2.334 -1.759 -0.706", "H 0.192 -1.993 1.719", "H 1.593 -2.700 1.749", "H -2.029 -1.182 1.305", "H -3.573 -0.937 1.113", "H -0.682 -3.201 -1.142", "H 0.240 -3.538 0.057"], "saddle 1": ["O 0.302 -1.733 -1.338", "Si -0.042 -0.190 -0.838", "N -1.690 0.273 -0.958", "Si -2.337 1.491 -1.993", "O 0.636 0.747 -2.034", "Si 1.493 0.659 -3.426", "N 0.843 0.327 0.538", "Si 2.010 1.592 0.583", "O -1.035 -1.800 0.987", "O 0.939 -2.751 2.348", "O 0.573 -0.516 4.010", "O -1.854 -0.029 2.677", "H -0.045 -2.322 -0.638", "H -2.330 -0.166 -0.299", "H -3.801 1.555 -1.753", "H -1.766 2.841 -1.738", "H -2.112 1.197 -3.433", "H 1.770 2.042 -3.882", "H 2.779 -0.051 -3.212", "H 0.721 -0.055 -4.474", "H 0.615 -0.107 1.430", "H 3.172 1.335 -0.310", "H 1.456 2.916 0.188", "H 2.509 1.697 1.978", "H -1.772 -2.381 0.751", "H 1.713 -2.661 1.773", "H 0.148 -2.435 1.779", "H -0.289 -0.246 3.619", "H 0.811 -1.314 3.485", "H -1.844 0.814 2.202", "H -1.572 -0.728 1.981"], "intermediate 1": ["O -1.755 0.095 0.983", "Si -0.125 -0.152 0.563", "N 1.104 -0.043 1.799", "Si 1.862 1.410 2.316", "O 0.054 1.600 0.287", "Si -0.972 2.853 0.169", "N 0.257 -0.426 -1.141", "Si 1.126 0.726 -2.095", "O 1.993 -3.281 0.136", "O -0.285 -1.951 0.771", "O -2.335 -0.555 -2.350", "O -2.291 -2.988 -0.816", "H -2.248 -0.727 1.109", "H 1.415 -0.902 2.247", "H 0.938 2.431 2.877", "H 2.703 2.090 1.295", "H 2.786 1.029 3.427", "H -2.031 2.637 -0.855", "H -0.197 4.058 -0.234", "H -1.647 3.169 1.457", "H 0.436 -1.397 -1.399", "H 2.356 1.274 -1.465", "H 1.560 0.009 -3.329", "H 0.289 1.868 -2.540", "H 2.697 -2.621 0.222", "H 1.163 -2.789 0.373", "H -0.486 -2.212 1.681", "H -1.447 -0.422 -1.929", "H -2.904 0.108 -1.930", "H -1.561 -2.670 -0.229", "H -2.453 -2.220 -1.401"], "saddle 2": ["O 0.683 0.970 -0.751", "Si 0.425 -0.436 0.147", "N 1.586 -0.968 1.331", "Si 2.905 -2.028 1.004", "O 1.273 -1.401 -1.069", "Si 1.881 -1.089 -2.543", "N -0.577 0.561 1.484", "Si -1.705 -0.296 2.522", "O -1.028 -1.280 -0.136", "O -1.242 3.407 -2.321", "O -1.666 2.398 0.159", "O -3.065 0.416 -1.128", "H 0.136 1.730 -0.490", "H 1.491 -0.665 2.298", "H 3.897 -1.508 0.026", "H 2.517 -3.395 0.567", "H 3.635 -2.190 2.296", "H 2.449 -2.353 -3.086", "H 0.843 -0.616 -3.500", "H 2.976 -0.082 -2.524", "H -1.184 1.500 0.867", "H -1.229 -1.651 2.895", "H -3.028 -0.402 1.870", "H -1.870 0.485 3.778", "H -0.906 -1.995 -0.778", "H -1.958 3.104 0.754", "H -1.394 3.038 -1.410", "H 0.089 1.087 2.059", "H -0.794 2.692 -2.797", "H -2.714 1.230 -0.694", "H -2.427 -0.266 -0.829"], "intermediate 2": ["O 0.732 0.957 -1.051", "Si 0.642 -0.438 -0.166", "N 1.806 -0.837 1.054", "Si 3.143 -1.900 0.802", "O 1.454 -1.440 -1.324", "Si 2.011 -1.210 -2.837", "N -0.394 0.664 1.321", "Si -1.548 -0.218 2.354", "O -0.827 -1.270 -0.265", "O -3.170 2.939 1.162", "O -1.307 2.551 -0.669", "O -2.760 0.471 -1.504", "H -0.009 1.637 -0.929", "H 1.729 -0.456 1.993", "H 4.108 -1.438 -0.229", "H 2.762 -3.297 0.470", "H 3.881 -1.947 2.097", "H 2.623 -2.484 -3.299", "H 0.923 -0.851 -3.786", "H 3.053 -0.151 -2.906", "H -0.870 1.425 0.808", "H -0.959 -1.519 2.733", "H -2.822 -0.383 1.631", "H -1.783 0.574 3.588", "H -0.772 -2.041 -0.848", "H -1.207 3.377 -1.162", "H -3.811 2.230 1.004", "H 0.310 1.153 1.885", "H -2.470 2.811 0.446", "H -2.269 1.312 -1.271", "H -2.199 -0.221 -1.103"], "saddle 3": ["O 0.696 0.944 -1.024", "Si 0.688 -0.511 -0.279", "N 1.805 -0.871 0.979", "Si 3.178 -1.905 0.791", "O 1.473 -1.457 -1.448", "Si 2.084 -1.223 -2.946", "N -0.458 0.716 1.482", "Si -1.602 -0.199 2.447", "O -0.800 -1.284 -0.278", "O -3.161 3.062 1.096", "O -1.285 2.545 -0.692", "O -2.785 0.457 -1.415", "H -0.072 1.615 -0.888", "H 1.674 -0.486 1.910", "H 4.148 -1.428 -0.229", "H 2.828 -3.308 0.449", "H 3.876 -1.922 2.105", "H 2.719 -2.491 -3.384", "H 1.019 -0.864 -3.918", "H 3.112 -0.150 -2.960", "H -0.898 1.474 0.947", "H -0.996 -1.497 2.823", "H -2.841 -0.404 1.669", "H -1.950 0.516 3.705", "H -0.803 -2.076 -0.837", "H -1.198 3.305 -1.284", "H -3.792 2.335 0.992", "H 0.278 1.161 2.036", "H -2.451 2.883 0.401", "H -2.277 1.297 -1.214", "H -2.206 -0.234 -1.037"], "the products' complex": ["O -0.467 1.281 -1.555", "Si 0.580 0.286 -0.754", "N 0.174 -1.364 -1.064", "Si -0.125 -2.612 0.087", "O 2.019 0.650 -1.494", "Si 3.639 0.558 -1.265", "N -3.027 0.926 -0.502", "Si -3.872 -0.434 -1.180", "O 2.585 -0.602 2.273", "O 0.650 0.507 0.825", "O -1.604 0.612 2.198", "O 1.663 2.848 1.607", "H -1.413 1.184 -1.254", "H 0.015 -1.623 -2.038", "H -1.211 -2.277 1.045", "H -0.519 -3.836 -0.656", "H 1.077 -2.932 0.906", "H 4.066 1.453 -0.160", "H 4.307 0.985 -2.518", "H 4.053 -0.831 -0.943", "H 2.545 -1.552 2.089", "H -5.170 -0.749 -0.519", "H -4.147 -0.139 -2.608", "H -2.998 -1.624 -1.068", "H 1.851 -0.209 1.717", "H -3.501 1.828 -0.585", "H -1.607 1.479 2.627", "H -0.738 0.579 1.689", "H -2.696 0.821 0.467", "H 2.590 2.813 1.329", "H 1.281 1.973 1.304"]}, "run_times": ["search by a learned potential (OrbMol-v2) plus a model of solvation (31 atoms): 702 s on 32 vCPUs (AMD EPYC).", "convergence of saddles, with the descents to their ends, by B3LYP-D4 in C-PCM water, in PySCF, 5 runs (31 atoms): 791 to 1,461 s each on 16 vCPUs (AMD EPYC).", "relaxation of the lowest candidates by B3LYP-D4 in C-PCM water, in PySCF, 4 runs (31 atoms): 419 to 724 s each on 16 vCPUs (AMD EPYC, Intel Xeon).", "vibrations by B3LYP-D4 in C-PCM water, in PySCF, 7 runs (31 atoms): 618 to 913 s each on 32 vCPUs (AMD EPYC).", "def2-TZVPD single points in PySCF, in four functionals in SMD water, and in ωB97M-V also in C-PCM and a vacuum, 9 runs (31 atoms): 571 to 806 s each on 8 vCPUs (AMD EPYC).", "search by a learned potential (OrbMol-v2) plus a model of solvation, 3 runs (11 to 20 atoms): 164 to 298 s each on 16 vCPUs (AMD EPYC).", "relaxation of the lowest candidates by B3LYP-D4 in C-PCM water, in PySCF (20 atoms): 255 s on 8 vCPUs (Intel Xeon).", "vibrations by B3LYP-D4 in C-PCM water, in PySCF, 2 runs (16 to 20 atoms): 174 to 257 s each on 16 vCPUs (AMD EPYC).", "relaxation of the lowest candidates by B3LYP-D4 in C-PCM water, in PySCF, 4 runs (3 to 16 atoms): 17 to 256 s each on 4 vCPUs (AMD EPYC).", "vibrations by B3LYP-D4 in C-PCM water, in PySCF, 3 runs (3 to 11 atoms): 7 to 101 s each on 4 vCPUs (AMD EPYC).", "search by a learned potential (OrbMol-v2) plus a model of solvation, 2 runs (3 to 7 atoms): 10 to 22 s each on 4 vCPUs (AMD EPYC).", "def2-TZVPD single points in PySCF, in four functionals in SMD water, and in ωB97M-V also in C-PCM and a vacuum, 5 runs (3 to 20 atoms): 18 to 310 s each on 4 vCPUs (AMD EPYC)."]}